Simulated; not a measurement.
{"formula": "CdAl2SeS3", "space_group": "P1", "property": "relaxed structure and formation energy", "method": {"name": "r²SCAN", "program": "dft", "known_error": "On compounds other than oxides and halides in our tests, it missed measured formation enthalpies by 0.06 eV per atom and volumes by 1.6% on average. Its competing phases and elements may have used any of our builds. Put on one zero, their energies agreed within 0.13 meV per atom in nine of ten, but about one magnetic run in fifty ended in another state."}, "notes": ["A learned potential took the relaxation's first steps, and DFT finished it. No distortion of lower symmetry was looked for, except any that an order of spins or orbitals brings, so the crystal may be unstable against one.", "The hull is built from a list of measured and predicted phases of these elements, in the same method. Most of those were relaxed by a learned potential and then loosely by DFT, which in a few left the potential's cell as it was.", "A label such as Al1 counts that element's sites, in the structure's order.", "The formation energy is relative to hcp Cd, fcc Al, trigonal Se and orthorhombic S₈.", "Our list of phases has no other structure of this formula, so none was compared.", "The gap in r²SCAN is typically 20 to 30% too narrow, by our tests."], "structure": {"cell": {"a": 5.623, "b": 5.688, "c": 6.467, "alpha": 115, "beta": 115.12, "gamma": 90.73}, "sites": [["Cd", "1a", 0, 0, 0], ["Al", "1a", 0.5072, 0.4924, 1.0004], ["Al", "1a", 0.7615, 0.2574, 0.5093], ["Se", "1a", 0.4109, 0.8642, 0.285], ["S", "1a", 0.1349, 0.1506, 0.7373], ["S", "1a", 0.6126, 0.5847, 0.7377], ["S", "1a", 0.8573, 0.3916, 0.2651]], "relaxed_in": "r²SCAN", "before_relaxation": {"source": "a calculated one from the Open Quantum Materials Database", "space_group": "P1", "cell": {"a": 5.643, "b": 5.688, "c": 6.484, "alpha": 114.87, "beta": 115.19, "gamma": 90.77}, "sites": [["Cd", "1a", 0, 0, 0], ["Al", "1a", 0.5082, 0.4902, 0.9983], ["Al", "1a", 0.764, 0.2571, 0.508], ["Se", "1a", 0.4115, 0.862, 0.2853], ["S", "1a", 0.1371, 0.145, 0.7329], ["S", "1a", 0.61, 0.5831, 0.7327], ["S", "1a", 0.8636, 0.3966, 0.2675]]}}, "values": {"formation_energy_eV_per_atom": -1.111, "energy_above_hull_meV_per_atom": 3, "cohesive_energy_eV_per_atom": 3.92, "band_gap_eV": 3.06, "gap_is_direct": false, "least_direct_gap_eV": 3.17, "density_g_per_cm3": 3.44, "volume_Å3_per_atom": 23.57, "magnetic_order": "none", "dimensions_of_bonding": 3, "is_polar": true, "nearest_neighbours_Å": {"Al–S": 2.26, "Al–Se": 2.39, "Cd–S": 2.55}, "neighbours": {"Cd": "3 S (1 at 2.55 and 2 at 2.56 Å) and 1 Se at 2.64 Å [CdS₃Se tetrahedron, angles 104 to 116°]", "Al1 and Al2": "3 S at 2.26 to 2.27 Å and 1 Se at 2.39 to 2.40 Å [AlS₃Se tetrahedron, angles 104 to 117°]", "Se": "2 Al at 2.39 and 2.40 Å (111° apart) and 1 Cd at 2.64 Å", "S1, S2 and S3": "2 Al at 2.26 to 2.27 Å (113 to 114° apart) and 1 Cd at 2.55 to 2.56 Å"}, "shortest_distances_of_other_pairs_Å": {"Al–Al": 3.77, "Cd–Al": 3.79}, "lowest_mixture_of_other_formulas": [{"formula": "CdAl2S4", "space_group": "I-4", "share_of_atoms": 0.75, "formation_energy_eV_per_atom": -1.161, "structure_is_from": "the Materials Project"}, {"formula": "CdAl2Se4", "space_group": "I-4", "share_of_atoms": 0.25, "formation_energy_eV_per_atom": -0.975, "structure_is_from": "the Materials Project"}], "energy_above_that_mixture_meV_per_atom": 3}, "notes_on_the_results": {"notes": ["Through its 1 Se and 3 S, Cd shares corners with 8 Al. Through its 1 Se and 3 S, each Al shares corners with 4 Cd and 4 Al (Al–S/Se–Al 111 to 114°).", "No moments survive from a start with parallel spins.", "The band gap is indirect, from the zone-boundary point k = (0.5, −0.5, 0) to Γ. The least direct gap lies at Γ. Here k is in the reciprocal axes of the conventional cell."]}, "run_times": {"relaxation_and_ground_state": ["The learned potential PET-MAD, first guess at the structure, which DFT may not use (7 atoms): 10 s on 4 vCPUs (AMD EPYC).", "r²SCAN single point (7 atoms, 4×4×4 k-mesh, spin-polarised): 22 s on 4 vCPUs (Intel Xeon).", "r²SCAN single point (7 atoms, 280 k-points): 14 s on 16 vCPUs (Intel Xeon).", "r²SCAN relaxation (7 atoms, 4×4×4 k-mesh, 5 steps): 25 s on 4 vCPUs (Intel Xeon).", "r²SCAN single point with band energies (7 atoms, 4×4×4 k-mesh, bands at 246 k-points): 10 s on 16 vCPUs (Intel Xeon).", "r²SCAN single point with band energies (7 atoms, 4×4×4 k-mesh, bands at 29 k-points): 23 s on 4 vCPUs (Intel Xeon).", "Together these used 12 vCPU-minutes."]}}